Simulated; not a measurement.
{"formula": "Ca6MgGa5", "space_group": "Cmmm", "property": "orbital make-up of the electronic states", "method": {"name": "r²SCAN, with Löwdin's projections of the states", "program": "our DFT code", "known_error": "In our tests on 61 crystals, our DFT code and VASP agreed within 0.05 eV on a centre and 1 point on a share nine times in ten, but another choice of orbitals often changes a share by 10 to 60% of itself, and typically moves a centre by 0.1 eV, or by 0.3 for an early metal's d and 0.7 for a metal's p."}, "notes": ["Our DFT code projects the states on free atoms' orbitals, made orthogonal by Löwdin's method, and our own script averages over energy, so counts and shares are approximate.", "A shell's centre is the mean energy of the middle 80% of its filled states, over all its element's atoms, and its marks are the means around their 10% and 90% points. Its count includes its share of the bonds, so a formally empty shell has one too.", "Energies are from the Fermi level, and states are counted down to −17 eV. A shell may have gaps between its marks, so its centre is a mean and needn't be a level. Weight in a distant band can pull a mark far out, and the centre too.", "Densities of states are of both spins, and are converged to about 5%, except beside narrow peaks and in dips. Those at the Fermi level are averaged over about 0.1 eV, so beside a steep edge they take in its tail.", "The rest of the states lies in shells that aren't named, such as most elements' outer s, or in no orbital, as between the atoms. Most metals' empty p shells aren't projected on, so their neighbours' counts and shares take in part of that weight.", "The empty d shell of Ca is projected on for the shares, and not for the counts.", "The d shell of Ca is wide enough to take in part of the neighbours' states, so its weight at the Fermi level can be too high."], "values": {"filled_shells": {"Ga 4s": {"electrons_per_atom": 1.6, "centre_eV": -5.79, "lower_mark_eV": -6.9, "upper_mark_eV": -3.1}, "Ga 4p": {"electrons_per_atom": 2.9, "centre_eV": -1.37, "lower_mark_eV": -3.6, "upper_mark_eV": -0.3}}, "states_at_the_fermi_level_per_eV_per_atom": 0.47, "mean_states_per_eV_per_atom_in_ranges_from_the_fermi_level": {"−1.5 to 0 eV": 0.65, "−0.3 to 0 eV": 0.52, "0 to 0.3 eV": 0.45, "0 to 1.5 eV": 0.43}, "shares_at_the_fermi_level_percent": {"Ga 4p": 52, "Ca 3d": 37, "Ga 4s": 3, "the rest": 8}, "states_at_the_fermi_level_per_eV_per_atom_of_its_element": {"Ca 3d": 0.34, "Ga 4s": 0.036, "Ga 4p": 0.59}}, "structure": {"cell": {"a": 5.213, "b": 15.724, "c": 7.349}, "sites": [["Ca", "4k", 0, 0, 0.2634], ["Ca", "8n", 0, 0.3277, 0.2518], ["Mg", "2b", 0.5, 0, 0], ["Ga", "2c", 0.5, 0, 0.5], ["Ga", "4i", 0, 0.1541, 0], ["Ga", "4j", 0, 0.1649, 0.5]], "relaxed_in": "r²SCAN", "starting_structure": "a calculated one from the Alexandria database"}, "ground_state": {"method": "r²SCAN", "program": "our DFT code", "energy_above_hull_meV_per_atom": 58, "magnetic_order": "none"}, "notes_on_the_results": {"notes": ["Within 1.5 eV of the Fermi level the density of states, per eV and atom and averaged over about 0.1 eV, is highest (0.87) at −1.15 eV. It stays above half of that from −1.78 to +0.23 eV, which reaches beyond those 1.5 eV. Within 1.5 eV of the Fermi level it is lowest (0.36) at +0.55 eV.", "The remaining notes are on the crystal's structure and ground state.", "The crystal's relaxation began in space group P2/m with 12 atoms in the primitive cell, and ended within 0.03 Å of the higher symmetry of space group Cmmm."]}, "run_times": {"this_property": ["Our DFT code, r²SCAN single point with density of states, 2 runs (12 atoms, 175 k-points, 1,053-point k-mesh for the density of states): 41 to 70 s each on 16 vCPUs (AMD EPYC).", "Of these, the runs added for the analysis of the shells (methods run: r²SCAN) used 19 vCPU-minutes.", "Of these, the runs added for the analysis of the Fermi level (methods run: r²SCAN) used 11 vCPU-minutes.", "A calculation may also rest on runs that weren't added for it."]}}